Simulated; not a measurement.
{"formula": "Fe3Sn", "space_group": "P6_3/mmc", "property": "dilute substitutional solute", "of": {"solute": "Si"}, "method": {"name": "r²SCAN supercell, relaxed in a fixed cell and corrected for its strain", "program": "dft", "known_error": "In pure non-magnetic metals, plain r²SCAN missed 22 measured heats of solution by 0.13 eV on average and up to 0.5, 32 changes of volume by 0.6 Å³ and up to 3.8, with transition metals' the worst, and 18 bindings with a vacancy by 0.07 eV and up to 0.2, and all three heats at saturation were 0.3 to 0.7 eV too high; no compound was checked; no magnet was checked in this functional."}, "notes": ["One atom of Si took the place of one of Sn or Fe in a ferromagnetic supercell of 48 atoms that repeats every 9.5 Å, and the atoms were relaxed in the fixed cell. Each of two unlike sites was calculated.", "The values leave out spin–orbit coupling.", "The remaining notes are on the crystal's structure and ground state.", "r²SCAN puts the magnetic metals Cr, Fe and Co too low in energy beside many of their compounds, so one that has been made can seem unstable, most of all where that element is among its competing phases. r²SCAN puts grey tin, the reference for Sn, about 0.1 eV per atom too far below white tin, the metal (against the real difference in Mehl et al., arXiv:2010.07168). So a metal's formation energy can be about 0.1 eV too high for each Sn atom, as our fit to measured intermetallics also finds, with a wide scatter. That changes its energy above the hull only where elemental Sn is a competing phase.", "r²SCAN can give a metal moments that are too large, or that the real one lacks, and can choose the wrong order."], "structure": {"cell": {"a": 5.484, "c": 4.351}, "sites": [["Fe", "6h", 0.8493, 0.6986, 0.25], ["Sn", "2c", "1/3", "2/3", 0.25]], "relaxed_in": "r²SCAN", "starting_structure": "a measured one from the Crystallography Open Database"}, "values": {"replaces": "Sn", "heat_of_solution_from_its_element_eV": -0.4, "chemical_potential_of_the_replaced_atom_for_that_heat_from_its_element_eV": 0.0, "heat_of_solution_at_saturation_eV": 0.68, "change_of_volume_Å3_per_solute_atom": -8.9, "solute_moment_μB": -0.1}, "ground_state": {"method": "r²SCAN", "program": "dft", "energy_above_hull_meV_per_atom": 64, "magnetic_order": "ferromagnetic"}, "notes_on_the_results": {"notes": ["Its heat of solution on Sn is −0.40 eV, counted from Si (space group Fd-3m), so dissolving it gives off heat. By these energies the host lies above a mixture of other phases, and so can't grow in equilibrium. The conditions that those would set stand in for its growth, with a chemical potential, counted from the element at 0 K, of 0.00 eV for Sn. The heat would be 0.47 eV on Fe. At saturation the heat on Sn is 0.68 eV, with chemical potentials, counted from the elements at 0 K, of −1.09 eV for Si and 0.00 eV for Sn, in equilibrium with elemental Fe, elemental Sn and solid Fe₁₇Si from our own calculations. That heat depends on how stable solid Fe₁₇Si really is, for which only a predicted structure was used. The higher the heat at saturation, the less dissolves. The host lies 64 meV per atom above its competing phases of other formulas, and is taken as level with them for the chemical potentials, which is a convention: setting them by the host and some of those phases could move a heat by many times that much.", "With the Si on Sn, relaxing moves the nearest atoms: 12 Fe by 0.12 Å inwards on average. The Si stays on the site, and as nearest neighbours has 12 Fe at 2.63 to 2.66 Å. By the cell's stress and the host's bulk modulus, each atom of Si would shrink the crystal by 8.9 Å³, or 63% of a mean atom's volume. For the fixed cell's strain, 0.03 eV has been taken off its energy there. For a large misfit, larger cells changed the heats by up to 0.2 eV in our three tests, and may change them by more. The Si has a moment of 0.13 μB, against the host's. It changes the crystal's net moment by +0.43 μB.", "On Fe the Si would change the volume by +3.2 Å³, ends 0.63 Å off the site, has next to no moment, and has 6 Fe at 2.27 to 2.50 Å.", "No site between the atoms was calculated. Each cell was relaxed again after the Si had been pushed 0.3 Å off its place, so that no symmetry could hold it. That gained no more than 0.02 eV. A lower form may still have been missed. Zero-point motion and the entropy of vibrations are left out."]}, "run_times": {"this_property": ["Choice of a supercell: 3 s on 16 vCPUs (Intel Xeon).", "r²SCAN single point (8 atoms, 1,296 k-points, spin-polarised): 47 s on 4 vCPUs (AMD EPYC).", "r²SCAN single point, 2 runs (8 atoms, 1,296 k-points, spin-polarised): 48 to 52 s each on 4 vCPUs (AMD EPYC).", "r²SCAN single point, 2 runs (48 atoms, 6×6×6 k-mesh, spin-polarised): 2.8 to 6.6 min each on 16 vCPUs (AMD EPYC).", "r²SCAN relaxation in a fixed cell, 6 runs (48 atoms, 25 k-points, spin-polarised): from 58 s (5 steps) to 2.5 min (8 steps) on 16 vCPUs (AMD EPYC), summing to 11 min.", "Together these used 5.7 vCPU-hours.", "Its runs, timed or not, include those on the perfect crystal, but not any shared ones behind its elements' energies and its competing phases."]}}